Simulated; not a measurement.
{"formula": "FeSiO3", "space_group": "C2/c", "property": "altermagnetism and spin splitting", "method": {"name": "r²SCAN+U (U = 2.5 eV on Fe)", "program": "dft", "known_error": "Its classing of a given order agreed with a second analysis for all 137 antiferromagnets in our tests, so it is as sure as the calculated order and structure."}, "notes": ["The remaining notes are on the crystal's structure and ground state.", "The measured crystal that matches it was made under high pressure, and may be only metastable at normal pressure.", "In our tests on oxides, the gap in r²SCAN with a U missed measured ones by 0.5 eV on average, and was about as often too wide as too narrow.", "r²SCAN+U can choose the wrong magnetic order, or give one to a crystal that really has none."], "structure": {"cell": {"a": 9.731, "b": 9.162, "c": 5.286, "beta": 108.65}, "sites": [["Fe", "4e", 0, 0.0966, 0.25], ["Fe", "4e", 0, 0.7452, 0.25], ["Si", "8f", 0.1994, 0.4144, 0.2378], ["O", "8f", 0.1246, 0.0865, 0.6599], ["O", "8f", 0.1206, 0.2614, 0.1306], ["O", "8f", 0.1449, 0.4718, 0.4837]], "relaxed_in": "r²SCAN+U (U = 2.5 eV on Fe)", "starting_structure": "a measured one from the Crystallography Open Database"}, "values": {"is_altermagnet": false, "largest_spin_moment_within_a_sphere_μB": 3.51}, "ground_state": {"method": "r²SCAN+U", "program": "dft", "energy_above_hull_meV_per_atom": 3, "magnetic_order": "antiferromagnetic"}, "notes_on_the_results": {"notes": ["In the calculated order, spins are parallel out to 3.22 Å, and opposed in all of the Fe2–Fe2 pairs at 4.74 Å and in all of the Fe1–Fe2 pairs at 5.05 Å. An element's sites are numbered as they come in the structure. The real crystal's pattern can be another.", "It isn't an altermagnet, since a translation takes one spin's atoms to the other's, which makes the two spins' bands the same at every k-point. None of the orders that were searched is one."]}}